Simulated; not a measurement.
{"fragment": "cyclo[CH2CH2CH2CH2CH2CH]", "formula": "C6H11", "face": "Co(0001)", "about": "Part of a network of reactions for the thermal atomic layer deposition of Co on itself. The slab was cut from the crystal at rev-vdW-DF2's lattice (a = 2.478, c = 4.003 Å), and is 6.0 Å thick, with its lowest 50% of atoms held. It's a magnet in rev-vdW-DF2, with up to 1.7 μB on an atom, and the learned potentials that proposed its structures take no spin. In rev-vdW-DF2's tests of this slab with Cl, CO and an adatom, a finer k-mesh than the energies' moved an energy of adsorption by up to 0.02 eV (1.2%), a wider cell (where the site was the same) by 0.01 eV (0.7%), and more held layers by 0.02 eV (0.9%), where the percentages are of those energies' mean size. r²SCAN+rVV10 makes the clean slab a stronger magnet than rev-vdW-DF2 does (1.80 μB an atom against 1.67), and can stand apart on it: counted from CH₄ and H₂, it puts a C atom 0.67 eV higher, against at most 0.13 on the pure metals without spin.", "method": "Plane-wave PAW DFT. rev-vdW-DF2 made the structures and vibrations, from starts that learned potentials proposed, and r²SCAN+rVV10, optB88-vdW and RPBE are single points on those structures. optB88-vdW is close kin to rev-vdW-DF2, so their agreement shows little, and RPBE has no dispersion, so it binds large fragments too weakly. A star marks what is adsorbed. Each fragment is alone in its cell on a clean face, where a film that grows is crowded and rough. Energies are electronic, with no zero-point energy unless they say so. The slab is Co64, with its lowest 32 atoms held, in a cell of 0.85 nm² by 25 Å, with a dipole correction. Its k-mesh is 2×2 shifted for structures and 3×3 shifted for energies, which are extrapolated from a Gaussian smearing of 0.2 eV. Each energy had a search for lower electronic states. rev-vdW-DF2's also tested for a magnet, and the other methods have spin only where it found one. Free molecules and solids were relaxed in rev-vdW-DF2 too, in cells and meshes of their own, and each method has one cutoff for them and the slab. Atoms count as bonded within 1.22 times the sum of their covalent radii plus 0.1 Å, and hollows of different stacking aren't told apart. Wavenumbers are with the slab held still, so by the reduced mass the stretch of a bond to one of its atoms is too low, by up to about half where that atom is much the lighter.", "search": "The learned potential PET-MAD relaxed 112 starts, which were made by docking it at random sites. It then tried 96 changes to the lowest. Another learned potential relaxed 144 more starts. DFT relaxed 5 of the proposed structures.", "known_errors": ["Against 9 binding energies of H, O and small molecules on Ru, Rh and Ir, derived from measurements, the mean absolute error was 0.33 eV (29% of the mean size) in rev-vdW-DF2, 0.49 (43%) in r²SCAN+rVV10, 0.33 (29%) in optB88-vdW and 0.29 (25%) in RPBE. In rev-vdW-DF2, all of them were too strong. RPBE's error is mostly that of NH₃ and two alkanes, which it binds too weakly or not at all. In rev-vdW-DF2, 7 differences between them of over 0.2 eV (0.61 on average) were 25% off, and 100% had the right sign. So rev-vdW-DF2 missed our pass mark (0.2 eV and 25%, with differences under 50% off and 85% right in sign). Trends between faces are barely tested. No measured case had a halogen, a precursor or a large ligand, or was on Mo or a compound.", "A random 75 early fragments were searched again, about three times as hard and from another seed. In rev-vdW-DF2 that found a state over 0.1 eV lower (3% of a mean formation energy) in 6 of them, by at most 0.8 eV. The larger ones among them had had about 50 to 65 starts on PET-MAD, where later ones have 112."], "first_starts_that_became_something_else_on_PET-MAD": {"cyclo[CH2CH2CH2CHCHCH]* + 2 H*": 6, "cyclo[CH2CH2CH2CH2CHCH]* + H*": 1}, "formation_energy_eV": {"reaction": "6 CH4(g) → cyclo[CH2CH2CH2CH2CH2CH]* + 6.5 H2(g)", "rev-vdW-DF2": 4.03, "r²SCAN+rVV10": 4.47, "optB88-vdW": 4.03, "RPBE": 6.26, "range": "2.23 eV, 47% of their mean size (0.44 eV without RPBE)", "signs": "agree"}, "in_rev-vdW-DF2": {"bonded": "C to 2 Co; H to 1 Co", "bonds_to_the_slab_Å": {"C1–Co(s)": [2.1, 2.23], "H2–Co(s)": [1.76]}, "own_bonds_Å": {"C1–H2": 1.16, "C1–C3": 1.54, "C3–C6": 1.53, "C6–C9": 1.53, "C9–C12": 1.53, "C1–C15": 1.54, "C12–C15": 1.53}, "bader_charge_e": -0.3, "bader_charges_e": {"C1": -0.25, "C3": 0.03, "C6": 0.04, "C9": 0.05, "C12": 0.04, "C15": 0.03}, "work_function_eV": {"clean": 5.21, "with_it": 4.29}, "d_band_centre_of_the_bonded_atoms_when_clean_eV": -1.39, "moment_of_the_cell_μB": {"clean": 106.89, "with_it": 106.18}, "largest_move_of_a_slab_atom_Å": 0.11, "wavenumbers_cm-1": "41 66 103 110 155 194 282 304 412 424 450 571 752 777 815 839 841 889 970 981 1015 1038 1062 1066 1094 1178 1206 1226 1236 1279 1283 1310 1323 1325 1390 1395 1402 1408 1411 1436 2320 2741 2752 2809 2819 2855 2859 2911 2959 2960 2965", "poses_and_their_eV_above_it_on_the_structures_mesh": [["C to 2 Co; H to 1 Co", 0.0], ["C to 2 Co; H to 1 Co", 0.02], ["C to 1 Co", 0.1], ["C to 2 Co; H to 1 Co", 0.21]], "structure_Å": "C1 0.00 0.00 1.86; H2 -1.16 0.01 1.80; C3 0.30 -1.26 2.70; H4 -0.41 -1.28 3.56; H5 0.08 -2.20 2.13; C6 1.73 -1.29 3.23; H7 1.88 -2.20 3.84; H8 2.43 -1.37 2.37; C9 2.05 -0.03 4.04; H10 3.11 -0.04 4.34; H11 1.46 -0.03 4.97; C12 1.75 1.25 3.25; H13 1.91 2.14 3.88; H14 2.45 1.33 2.40; C15 0.32 1.24 2.71; H16 -0.39 1.27 3.57; H17 0.12 2.19 2.16; Co(s) -1.29 0.03 0.04; Co(s) 1.13 0.02 0.10"}, "run_times": ["a search for a fragment's poses with the learned potential PET-MAD (81 atoms): 549 s on 16 vCPUs (AMD EPYC).", "relaxations with a learned potential, and not DFT (81 atoms): 30 s on one shared H100.", "rev-vdW-DF2 relaxation of a slab, 6 runs (64 to 81 atoms): 82 to 988 s each on 16 vCPUs (AMD EPYC, Intel Xeon).", "rev-vdW-DF2 single point on a slab, with a search for lower electronic states, 3 runs (64 to 81 atoms): 125 to 431 s each on 16 vCPUs (AMD EPYC, Intel Xeon).", "r²SCAN+rVV10 single point on a slab, with a search for lower electronic states, 2 runs (64 to 81 atoms): 301 to 1,158 s each on 16 vCPUs (AMD EPYC, Intel Xeon).", "optB88-vdW single point on a slab, with a search for lower electronic states, 2 runs (64 to 81 atoms): 136 to 783 s each on 16 vCPUs (AMD EPYC, Intel Xeon).", "RPBE single point on a slab, with a search for lower electronic states, 2 runs (64 to 81 atoms): 103 to 242 s each on 16 vCPUs (AMD EPYC).", "rev-vdW-DF2 force constants of an adsorbate by finite differences in the DFT code, 3 runs (81 atoms): 924 to 2,280 s each on 16 vCPUs (AMD EPYC, Intel Xeon)."]}